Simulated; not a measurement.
{"formula": "Ca3La5Se8", "space_group": "R-3m", "property": "Bader charges", "method": {"name": "r²SCAN+rVV10, with Bader's analysis of the density", "program": "our DFT code", "known_error": "In our tests on over 100 crystals, our DFT code's and VASP's mean charges of an element differed by 0.01 e in the median, and by about 0.3 e at most, in perchlorates, where our DFT code's match a calculation with all the electrons."}, "notes": ["A Bader charge is not an oxidation state: in a salt it's usually smaller, and in an alloy it also counts how the atoms share the space.", "Our own script averages the atoms' charges, and gives any maximum of the density on a bond between two like atoms of a non-metal or metalloid to those atoms.", "Electrons between the atoms, as in an electride, count as an atom's unless the density has a maximum there."], "structure": {"cell": {"a": 8.467, "c": 21.058}, "sites": [["Ca", "9d", 0.5, 0, 0.5], ["La", "3a", 0, 0, 0], ["La", "3b", 0, 0, 0.5], ["La", "9e", 0.5, 0, 0], ["Se", "6c", 0, 0, 0.2457], ["Se", "18h", 0.1634, 0.8366, 0.0866]], "relaxed_in": "r²SCAN+rVV10", "starting_structure": "a calculated one from the Alexandria database"}, "values": {"mean_charges_e": {"Ca": 1.45, "La": 1.57, "Se": -1.52}, "mean_basin_volumes_Å3": {"Ca": 13.9, "La": 23.5, "Se": 34.6}}, "ground_state": {"method": "r²SCAN+rVV10", "program": "our DFT code", "energy_above_hull_meV_per_atom": 44, "magnetic_order": "none"}, "run_times": {"this_property": ["Our DFT code, r²SCAN+rVV10 single point with Bader charges (16 atoms, 6×6×6 k-mesh): 14 s on 16 vCPUs (AMD EPYC)."]}}